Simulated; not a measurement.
{"formula": "TaCl4", "space_group": "C2/m", "property": "relaxed structure and ground state", "method": {"name": "r²SCAN", "program": "dft", "spin_orbit_shift_from": {"band gap": "r²SCAN+SOC", "formation energy": "r²SCAN+SOC"}, "in_general": "The crystal is relaxed with density functional theory in a plane-wave PAW code, using r²SCAN, a meta-GGA functional, with spin. DFT starts from a learned potential's guess (PET-MAD or PET-OMat) where that lies near the starting structure, and from the starting structure too where the guess goes far. A few collinear magnetic orders are tried wherever a moment survives, and the relaxation keeps the starting symmetry unless such an order lowers it. All this is at 0 K, for perfectly ordered crystals, without zero-point energy, spin–orbit coupling, a Hubbard U or long-range dispersion forces."}, "values": {"volume_Å3_per_atom": 26.2, "density_g_per_cm3": 4.09, "formation_energy_eV_per_atom": -1.566, "cohesive_energy_eV_per_atom": 4.2, "band_gap_eV": 1.44, "least_direct_gap_eV": 1.46, "formation_energy_with_spin_orbit_eV_per_atom": -1.564, "band_gap_with_spin_orbit_eV": 1.42, "magnetic_order": "none"}, "structure": {"cell": {"a": 12.232, "b": 6.786, "c": 8.412, "beta": 131.38}, "sites": [["Ta", "4g", 0, 0.2183, 0], ["Cl", "4i", 0.2079, 0, 0.1762], ["Cl", "4i", 0.3201, 0, 0.8474], ["Cl", "8j", 0.026, 0.2445, 0.2968]], "relaxed_in": "r²SCAN", "starting_structure": "a measured one from the Crystallography Open Database", "before_relaxation": {"space_group": "C2/m", "cell": {"a": 11.898, "b": 6.775, "c": 8.145, "beta": 131.53}, "sites": [["Ta", "4g", 0, 0.2203, 0], ["Cl", "4i", 0.2129, 0, 0.1855], ["Cl", "4i", 0.3129, 0, 0.8363], ["Cl", "8j", 0.023, 0.2438, 0.3017]]}}, "measured": ["Measured at an unlisted temperature: a = 11.898 Å, b = 6.775 Å, c = 8.145 Å and β = 131.53° (Zeitschrift für Kristallographie 211, 818, 1996; COD 8103875). The relaxed volume is 6.6% larger. In the measured cell, the relaxed fractional coordinates put every atom within 0.08 Å of its measured place."], "notes_on_the_results": {"notes": ["Relaxed TaCl₄: space group C2/m, 10 atoms in the primitive cell, 26.20 Å³ per atom, 4.09 g/cm³", "Neighbours: Ta has 6 Cl (2 at 2.31, 2 at 2.42 and 2 at 2.53 Å) and 1 Ta at 2.96 Å [TaCl₆ octahedron, angles 82 to 105°]. Cl1 has 2 Ta at 2.42 Å (75° apart). Cl2 has 2 Ta at 2.53 Å (98° apart). Cl3 has 1 Ta at 2.31 Å.", "The strongest bonds, judged by their lengths, form chains, and the shortest contact between those is Cl–Cl at 3.74 Å.", "Formation energy: −1.566 eV per atom, from bcc Ta (space group Im-3m) and Cl₂ molecules.", "Cohesive energy: 4.20 eV per atom, from free atoms. The elements' own are Ta 7.96, Cl 1.30. The calculated values leave out spin–orbit coupling, which lowers the cohesive energy of this crystal by 0.12 eV per atom, to 4.08. That estimate combines the change in its formation energy with those in the elements' own cohesive energies.", "Magnetism: no moments survive from a start with parallel spins.", "Band gap (r²SCAN): 1.44 eV, indirect, from a point near k = (0.44, 0.11, −0.67) to Γ. The least direct gap is 1.46 eV, at Γ. Here k is in the reciprocal axes of the conventional cell.", "Band gap in r²SCAN, with spin–orbit coupling: 1.42 eV, against 1.44 eV without it. With it the least direct gap is 1.44 eV.", "In r²SCAN the coupling raises the formation energy by 0.002 eV per atom, to −1.564."]}, "run_times": {"this_calculation": ["r²SCAN single point, 2 runs (10 atoms): 5 s (3×3×3 k-mesh) and 10 s (45 k-points, spin-polarised) on 4 vCPUs (Intel Xeon).", "r²SCAN relaxation (10 atoms, 45 k-points, 9 steps): 19 s on 4 vCPUs (Intel Xeon).", "r²SCAN relaxation (10 atoms, 144 k-points, 2 steps): 12 s on 16 vCPUs (Intel Xeon).", "r²SCAN single point with band energies, 2 runs (10 atoms, 45 k-points): 6 s (bands at 20 k-points) and 14 s (bands at 69 k-points) on 4 vCPUs (Intel Xeon).", "r²SCAN+SOC single point with band energies (10 atoms, 3×3×3 k-mesh, bands at 13 k-points): 8 s on 16 vCPUs (AMD EPYC).", "Together these used 8.9 vCPU-minutes."]}}